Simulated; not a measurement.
{"formula": "GdAg2", "space_group": "I4/mmm", "property": "relaxed structure and ground state", "method": {"name": "PBEsol", "program": "dft", "in_general": "The crystal is relaxed with density functional theory in a plane-wave PAW code, using PBEsol, a GGA functional, with spin. DFT starts from a learned potential's guess (PET-MAD or PET-OMat) where that lies near the starting structure, and from the starting structure too where the guess goes far. A few collinear magnetic orders are tried wherever a moment survives, and the relaxation keeps the starting symmetry unless such an order lowers it. All this is at 0 K, for perfectly ordered crystals, without zero-point energy, spin–orbit coupling, a Hubbard U or long-range dispersion forces."}, "values": {"volume_Å3_per_atom": 20.99, "density_g_per_cm3": 9.84, "formation_energy_eV_per_atom": -0.29, "band_gap_eV": 0.0, "magnetic_order": "antiferromagnetic", "net_spin_moment_μB_per_formula_unit": 0.0, "largest_atomic_spin_moment_μB": 7.0}, "structure": {"cell": {"a": 3.694, "c": 9.229}, "sites": [["Gd", "2a", 0, 0, 0], ["Ag", "4e", 0, 0, 0.3271]], "relaxed_in": "PBEsol", "starting_structure": "a measured one from the Crystallography Open Database", "before_relaxation": {"space_group": "I4/mmm", "cell": {"a": 3.743, "c": 9.352}, "sites": [["Gd", "2a", 0, 0, 0], ["Ag", "4e", 0, 0, 0.327]]}}, "measured": ["Measured at an unlisted temperature: a = 3.743 Å and c = 9.352 Å (Gignoux et al., Journal of Magnetism and Magnetic Materials, 1991; COD 1509804). The relaxed volume is 3.9% smaller. In the measured cell, the relaxed fractional coordinates put every atom within 0.01 Å of its measured place."], "notes_on_the_results": {"notes": ["Relaxed GdAg₂: space group I4/mmm, 3 atoms in the primitive cell, 20.99 Å³ per atom, 9.84 g/cm³", "Neighbours: Gd has 10 Ag (2 at 3.02 and 8 at 3.06 Å) and 4 Gd at 3.69 Å. Ag has 5 Ag (4 at 2.97 and 1 at 3.19 Å) and 5 Gd (1 at 3.02 and 4 at 3.06 Å).", "Formation energy: −0.290 eV per atom, from hcp Gd (space group P6_3/mmc, antiferromagnetic in PBEsol, unlike the real metal) and fcc Ag (space group Fm-3m).", "Magnetism: antiferromagnetic, with no net moment. Spins are opposed in all of the Gd–Gd pairs at 3.69 Å and in none at 5.22 Å. The spins form alternating (110) layers, 2.6 Å apart. The moments within atomic spheres, whose radii are about 0.4 of each atom's shortest bond and so grow with it, are Gd ±7.00 μB.", "This is the lowest state found from five collinear starts. On the structure relaxed from parallel spins, rougher runs with fewer k-points give the states these energies in meV per Gd, by the share of Gd–Gd pairs that are opposed: this order (all at 3.69 Å and half at 5.31 Å), −10.1; half at 3.69 Å and half at 5.31 Å, −6.1; half at 3.69 Å and 1/4 at 5.31 Å, −4.4; none at 3.69 Å and all at 5.31 Å, −1.7; parallel, 0. With each relaxed and with the full k-points, this state lies 8.6 meV per Gd below parallel spins.", "Band gap (PBEsol): none, so it is a metal. The density of states at the Fermi level, averaged over about 0.1 eV, is 0.45 per eV per atom."]}, "run_times": {"this_calculation": ["PBEsol single point, 7 runs (spin-polarised): from 3 s (3 atoms, 147 k-points) to 12 s (12 atoms, 128 k-points, light settings) on 4 vCPUs (AMD EPYC), summing to 51 s.", "PBEsol single point (6 atoms, 1,944 k-points, spin-polarised): 7 s on 16 vCPUs (AMD EPYC).", "PBEsol relaxation (3 atoms, 576 k-points, spin-polarised, 5 steps): 6 s on 4 vCPUs (AMD EPYC).", "PBEsol relaxation, 2 runs (spin-polarised): 10 s (3 atoms, 3,888 k-points, 6 steps) and 12 s (6 atoms, 1,944 k-points, 4 steps) on 16 vCPUs (AMD EPYC).", "PBEsol single point with band energies (6 atoms, 1,944 k-points, bands at 312 k-points, spin-polarised): 32 s on 16 vCPUs (AMD EPYC).", "Together these used 20 vCPU-minutes."]}}